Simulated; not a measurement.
{"material": "amorphous Si₀.₇P₀.₃O₂.₁₅ on GaN", "family": "amorphous insulators on GaN and silicon carbide", "design": {"channel": "GaN", "host": "Si", "guest": "P", "share": 0.3, "nitrogen": 0}, "what": "one periodic stack of amorphous Si₀.₇P₀.₃O₂.₁₅ and GaN(0001), with two interfaces", "formula": "Ga120H18N120O95P12Si28", "method": "Quenched from the melt with the learned potential PET-MAD, and partly relaxed in r²SCAN with the channel's inner planes held. The barriers use this stack's line-up, HSE06 edges for the channel, and dielectric-dependent PBE0 edges for the vibrating glass. The channel is two mirrored halves, whose backs are capped with hydrogen and face each other across a gap.", "check_against_measurements": {"summary": "Barriers for holes were compared with 18 photoemission values from three groups, mostly of simple oxides on GaN. A change of insulator within one group's values was 0.63 eV off, against 1.03 eV for predicting no change, but among the metal oxides alone it was hardly better than predicting no change. Barriers for electrons failed the same check (1.6 eV off, no better than no change), and oxynitrides, the interface's own dipole and the other properties are unchecked.", "properties": {"barrier for holes": {"bar": "missed, with an error in a change of 0.63 eV, where 0.5 was allowed and predicting no change gives 1.03", "least_change_taken_as_resolved": "0.65 eV"}}, "failed": {"barrier for electrons": "an error in a change of 1.63 eV, against a bar of 0.50 and 1.60 for predicting no change"}}, "known_limit": "Against 12 measured cases on GaN and SiC, ten of this method's conduction edges were within about 0.8 eV, as often high as low. MgO's was about 3 eV too low, and that of an oxide of Al and Ti 1.5 eV too high. So a change in the barrier for electrons between insulators was no better than predicting none.", "caveats": ["By our own rule, a cell is partly crystallised if its cations' strongest Bragg peak is over half a perfect crystal's. Glassy ones have 0.15 to 0.4 of it, and some lie between.", "The hybrid's gaps of these glasses can miss those of real films by about 2 eV either way. Silica's is 9.9 eV against a measured 8.9 (Afanas'ev and Stesmans, 2000), and MgO's barriers on GaN are 2.3 eV for holes and 0.1 for electrons, against a measured 1.2 and 2.8 (Supardan and colleagues, 2019)."], "against_photoemission": "This very pair wasn't compared. In the check's SiO₂ on GaN, the barrier for holes is within 0.1 eV of the median of 2 series of measurements (whose values span 1.2 eV). This design may miss by another amount.", "quench_ps": 13.8, "partly_crystallised": false, "strongest_bragg_peak_of_the_cations": 0.169, "barriers_ev": {"electrons": 3.715, "holes": 2.501}, "r2scan_gap_at_one_k_point_ev": 2.032, "largest_force_left_ev_angstrom": 0.022, "structure_from_learned_potential": {"lattice_angstrom": [[9.567, 5.524, 0.0], [-9.567, 5.524, 0.0], [0.0, 0.0, 47.676]], "sites_fractional": [["Ga", 0.9991, 0.4983, 0.5886], ["Ga", 0.1696, 0.8388, 0.5907], ["Ga", 0.0013, 0.9995, 0.5852], ["Ga", 0.1674, 0.3446, 0.5883], ["Ga", 0.3389, 0.6652, 0.588], ["Ga", 0.3308, 0.1679, 0.5889], ["Ga", 0.5159, 0.5012, 0.5891], ["Ga", 0.6708, 0.8331, 0.5865], ["Ga", 0.5002, 0.9964, 0.5891], ["Ga", 0.6626, 0.3276, 0.5896], ["Ga", 0.8378, 0.6676, 0.5872], ["Ga", 0.839, 0.1658, 0.5875], ["N", 0.1703, 0.6684, 0.5772], ["N", 0.3362, 0.0026, 0.5758], ["N", 0.1655, 0.174, 0.5752], ["N", 0.3453, 0.5019, 0.5758], ["N", 0.5021, 0.831, 0.5744], ["N", 0.4982, 0.3291, 0.5747], ["N", 0.674, 0.6698, 0.5738], ["N", 0.8339, 0.9997, 0.5734], ["N", 0.6691, 0.1634, 0.5765], ["N", 0.8297, 0.4956, 0.5749], ["N", 0.0062, 0.8355, 0.574], ["N", 0.9988, 0.3351, 0.574], ["Ga", 0.167, 0.6673, 0.5349], ["Ga", 0.3335, 0.0003, 0.5347], ["Ga", 0.1673, 0.1685, 0.5341], ["Ga", 0.3357, 0.5002, 0.5344], ["Ga", 0.5002, 0.8332, 0.5338], ["Ga", 0.4997, 0.3327, 0.5342], ["Ga", 0.6675, 0.6667, 0.5335], ["Ga", 0.833, 0.0, 0.5332], ["Ga", 0.6669, 0.1665, 0.5348], ["Ga", 0.8322, 0.4988, 0.5343], ["Ga", 0.0011, 0.8332, 0.5336], ["Ga", 0.9998, 0.3337, 0.5336], ["N", 0.0, 0.5, 0.5206], ["N", 0.1667, 0.8333, 0.5206], ["N", 0.0, 0.0, 0.5206], ["N", 0.1667, 0.3333, 0.5206], ["N", 0.3333, 0.6667, 0.5206], ["N", 0.3333, 0.1667, 0.5206], ["N", 0.5, 0.5, 0.5206], ["N", 0.6667, 0.8333, 0.5206], ["N", 0.5, 0.0, 0.5206], ["N", 0.6667, 0.3333, 0.5206], ["N", 0.8333, 0.6667, 0.5206], ["N", 0.8333, 0.1667, 0.5206], ["Ga", 0.0, 0.5, 0.4796], ["Ga", 0.1667, 0.8333, 0.4796], ["Ga", 0.0, 0.0, 0.4796], ["Ga", 0.1667, 0.3333, 0.4796], ["Ga", 0.3333, 0.6667, 0.4796], ["Ga", 0.3333, 0.1667, 0.4796], ["Ga", 0.5, 0.5, 0.4796], ["Ga", 0.6667, 0.8333, 0.4796], ["Ga", 0.5, 0.0, 0.4796], ["Ga", 0.6667, 0.3333, 0.4796], ["Ga", 0.8333, 0.6667, 0.4796], ["Ga", 0.8333, 0.1667, 0.4796], ["N", 0.1667, 0.6667, 0.4661], ["N", 0.3333, 1.0, 0.4661], ["N", 0.1667, 0.1667, 0.4661], ["N", 0.3333, 0.5, 0.4661], ["N", 0.5, 0.8333, 0.4661], ["N", 0.5, 0.3333, 0.4661], ["N", 0.6667, 0.6667, 0.4661], ["N", 0.8333, 1.0, 0.4661], ["N", 0.6667, 0.1667, 0.4661], ["N", 0.8333, 0.5, 0.4661], ["N", 0.0, 0.8333, 0.4661], ["N", 1.0, 0.3333, 0.4661], ["Ga", 0.1667, 0.6667, 0.4251], ["Ga", 0.3333, 1.0, 0.4251], ["Ga", 0.1667, 0.1667, 0.4251], ["Ga", 0.3333, 0.5, 0.4251], ["Ga", 0.5, 0.8333, 0.4251], ["Ga", 0.5, 0.3333, 0.4251], ["Ga", 0.6667, 0.6667, 0.4251], ["Ga", 0.8333, 1.0, 0.4251], ["Ga", 0.6667, 0.1667, 0.4251], ["Ga", 0.8333, 0.5, 0.4251], ["Ga", 0.0, 0.8333, 0.4251], ["Ga", 1.0, 0.3333, 0.4251], ["N", 0.0, 0.5, 0.4117], ["N", 0.1667, 0.8333, 0.4117], ["N", 0.0, 0.0, 0.4117], ["N", 0.1667, 0.3333, 0.4117], ["N", 0.3333, 0.6667, 0.4117], ["N", 0.3333, 0.1667, 0.4117], ["N", 0.5, 0.5, 0.4117], ["N", 0.6667, 0.8333, 0.4117], ["N", 0.5, 0.0, 0.4117], ["N", 0.6667, 0.3333, 0.4117], ["N", 0.8333, 0.6667, 0.4117], ["N", 0.8333, 0.1667, 0.4117], ["Ga", 0.0, 0.5, 0.3706], ["Ga", 0.1667, 0.8333, 0.3706], ["Ga", 0.0, 0.0, 0.3706], ["Ga", 0.1667, 0.3333, 0.3706], ["Ga", 0.3333, 0.6667, 0.3706], ["Ga", 0.3333, 0.1667, 0.3706], ["Ga", 0.5, 0.5, 0.3706], ["Ga", 0.6667, 0.8333, 0.3706], ["Ga", 0.5, 0.0, 0.3706], ["Ga", 0.6667, 0.3333, 0.3706], ["Ga", 0.8333, 0.6667, 0.3706], ["Ga", 0.8333, 0.1667, 0.3706], ["N", 0.1667, 0.6667, 0.3572], ["N", 0.3333, 1.0, 0.3572], ["N", 0.1667, 0.1667, 0.3572], ["N", 0.3333, 0.5, 0.3572], ["N", 0.5, 0.8333, 0.3572], ["N", 0.5, 0.3333, 0.3572], ["N", 0.6667, 0.6667, 0.3572], ["N", 0.8333, 1.0, 0.3572], ["N", 0.6667, 0.1667, 0.3572], ["N", 0.8333, 0.5, 0.3572], ["N", 0.0, 0.8333, 0.3572], ["N", 1.0, 0.3333, 0.3572], ["H", 0.3333, 1.0, 0.3358], ["H", 0.1667, 0.1667, 0.3358], ["H", 0.3333, 0.5, 0.3358], ["H", 0.5, 0.8333, 0.3358], ["H", 0.6667, 0.6667, 0.3358], ["H", 0.6667, 0.1667, 0.3358], ["H", 0.8333, 0.5, 0.3358], ["H", 0.0, 0.8333, 0.3358], ["H", 1.0, 0.3333, 0.3358], ["Ga", 0.9962, 0.4873, 0.0013], ["Ga", 0.1698, 0.8247, 0.9989], ["Ga", 0.0041, 0.0007, 0.9986], ["Ga", 0.1725, 0.3284, 0.0023], ["Ga", 0.3317, 0.6562, 0.0013], ["Ga", 0.3397, 0.1656, 0.0006], ["Ga", 0.5059, 0.5046, 0.9993], ["Ga", 0.6697, 0.8295, 0.9996], ["Ga", 0.4981, 0.993, 0.9997], ["Ga", 0.6684, 0.3355, 0.0006], ["Ga", 0.8378, 0.6658, 0.0018], ["Ga", 0.8271, 0.1593, 0.9991], ["N", 0.1638, 0.6558, 0.0135], ["N", 0.3337, 0.9942, 0.0128], ["N", 0.1722, 0.1599, 0.0143], ["N", 0.3385, 0.4957, 0.015], ["N", 0.4984, 0.8277, 0.0131], ["N", 0.5025, 0.3354, 0.0133], ["N", 0.6716, 0.6682, 0.0145], ["N", 0.8356, 0.9973, 0.0132], ["N", 0.6611, 0.1653, 0.013], ["N", 0.8338, 0.4958, 0.0146], ["N", 0.0071, 0.8339, 0.012], ["N", 0.9993, 0.3208, 0.0141], ["Ga", 0.1661, 0.6652, 0.0545], ["Ga", 0.3334, 0.9991, 0.0541], ["Ga", 0.1671, 0.1651, 0.0547], ["Ga", 0.3346, 0.4994, 0.0551], ["Ga", 0.5003, 0.8327, 0.0542], ["Ga", 0.5003, 0.3342, 0.0543], ["Ga", 0.667, 0.6671, 0.0547], ["Ga", 0.834, 0.9998, 0.0539], ["Ga", 0.666, 0.1668, 0.0543], ["Ga", 0.8331, 0.4993, 0.055], ["Ga", 0.0015, 0.8344, 0.0537], ["Ga", 0.9995, 0.331, 0.0546], ["N", 0.0, 0.5, 0.0679], ["N", 0.1667, 0.8333, 0.0679], ["N", 0.0, 0.0, 0.0679], ["N", 0.1667, 0.3333, 0.0679], ["N", 0.3333, 0.6667, 0.0679], ["N", 0.3333, 0.1667, 0.0679], ["N", 0.5, 0.5, 0.0679], ["N", 0.6667, 0.8333, 0.0679], ["N", 0.5, 0.0, 0.0679], ["N", 0.6667, 0.3333, 0.0679], ["N", 0.8333, 0.6667, 0.0679], ["N", 0.8333, 0.1667, 0.0679], ["Ga", 0.0, 0.5, 0.109], ["Ga", 0.1667, 0.8333, 0.109], ["Ga", 0.0, 0.0, 0.109], ["Ga", 0.1667, 0.3333, 0.109], ["Ga", 0.3333, 0.6667, 0.109], ["Ga", 0.3333, 0.1667, 0.109], ["Ga", 0.5, 0.5, 0.109], ["Ga", 0.6667, 0.8333, 0.109], ["Ga", 0.5, 0.0, 0.109], ["Ga", 0.6667, 0.3333, 0.109], ["Ga", 0.8333, 0.6667, 0.109], ["Ga", 0.8333, 0.1667, 0.109], ["N", 0.1667, 0.6667, 0.1224], ["N", 0.3333, 1.0, 0.1224], ["N", 0.1667, 0.1667, 0.1224], ["N", 0.3333, 0.5, 0.1224], ["N", 0.5, 0.8333, 0.1224], ["N", 0.5, 0.3333, 0.1224], ["N", 0.6667, 0.6667, 0.1224], ["N", 0.8333, 1.0, 0.1224], ["N", 0.6667, 0.1667, 0.1224], ["N", 0.8333, 0.5, 0.1224], ["N", 0.0, 0.8333, 0.1224], ["N", 1.0, 0.3333, 0.1224], ["Ga", 0.1667, 0.6667, 0.1634], ["Ga", 0.3333, 1.0, 0.1634], ["Ga", 0.1667, 0.1667, 0.1634], ["Ga", 0.3333, 0.5, 0.1634], ["Ga", 0.5, 0.8333, 0.1634], ["Ga", 0.5, 0.3333, 0.1634], ["Ga", 0.6667, 0.6667, 0.1634], ["Ga", 0.8333, 1.0, 0.1634], ["Ga", 0.6667, 0.1667, 0.1634], ["Ga", 0.8333, 0.5, 0.1634], ["Ga", 0.0, 0.8333, 0.1634], ["Ga", 1.0, 0.3333, 0.1634], ["N", 0.0, 0.5, 0.1769], ["N", 0.1667, 0.8333, 0.1769], ["N", 0.0, 0.0, 0.1769], ["N", 0.1667, 0.3333, 0.1769], ["N", 0.3333, 0.6667, 0.1769], ["N", 0.3333, 0.1667, 0.1769], ["N", 0.5, 0.5, 0.1769], ["N", 0.6667, 0.8333, 0.1769], ["N", 0.5, 0.0, 0.1769], ["N", 0.6667, 0.3333, 0.1769], ["N", 0.8333, 0.6667, 0.1769], ["N", 0.8333, 0.1667, 0.1769], ["Ga", 0.0, 0.5, 0.2179], ["Ga", 0.1667, 0.8333, 0.2179], ["Ga", 0.0, 0.0, 0.2179], ["Ga", 0.1667, 0.3333, 0.2179], ["Ga", 0.3333, 0.6667, 0.2179], ["Ga", 0.3333, 0.1667, 0.2179], ["Ga", 0.5, 0.5, 0.2179], ["Ga", 0.6667, 0.8333, 0.2179], ["Ga", 0.5, 0.0, 0.2179], ["Ga", 0.6667, 0.3333, 0.2179], ["Ga", 0.8333, 0.6667, 0.2179], ["Ga", 0.8333, 0.1667, 0.2179], ["N", 0.1667, 0.6667, 0.2313], ["N", 0.3333, 1.0, 0.2313], ["N", 0.1667, 0.1667, 0.2313], ["N", 0.3333, 0.5, 0.2313], ["N", 0.5, 0.8333, 0.2313], ["N", 0.5, 0.3333, 0.2313], ["N", 0.6667, 0.6667, 0.2313], ["N", 0.8333, 1.0, 0.2313], ["N", 0.6667, 0.1667, 0.2313], ["N", 0.8333, 0.5, 0.2313], ["N", 0.0, 0.8333, 0.2313], ["N", 1.0, 0.3333, 0.2313], ["H", 0.3333, 1.0, 0.2527], ["H", 0.1667, 0.1667, 0.2527], ["H", 0.3333, 0.5, 0.2527], ["H", 0.5, 0.8333, 0.2527], ["H", 0.6667, 0.6667, 0.2527], ["H", 0.6667, 0.1667, 0.2527], ["H", 0.8333, 0.5, 0.2527], ["H", 0.0, 0.8333, 0.2527], ["H", 1.0, 0.3333, 0.2527], ["O", 0.6784, 0.8967, 0.8645], ["O", 0.1976, 0.3116, 0.9652], ["O", 0.063, 0.5371, 0.7664], ["O", 0.0386, 0.6415, 0.8363], ["O", 0.3023, 0.1974, 0.6811], ["O", 0.0855, 0.1802, 0.6566], ["O", 0.348, 0.4942, 0.9169], ["P", 0.7033, 0.831, 0.6568], ["Si", 0.6266, 0.9889, 0.8826], ["O", 0.7085, 0.1119, 0.725], ["Si", 0.0882, 0.1852, 0.9456], ["O", 0.1283, 0.4882, 0.9292], ["P", 0.5081, 0.2442, 0.9408], ["O", 0.7449, 0.4266, 0.8741], ["O", 0.476, 0.6773, 0.7179], ["O", 0.1596, 0.4365, 0.6215], ["P", 0.5116, 0.313, 0.8034], ["O", 0.5387, 0.6544, 0.7707], ["O", 0.7063, 0.1567, 0.8767], ["Si", 0.8033, 0.3222, 0.8843], ["Si", 0.5318, 0.5991, 0.8021], ["P", 0.0928, 0.859, 0.7713], ["Si", 0.2822, 0.5062, 0.6444], ["Si", 0.8424, 0.1841, 0.7467], ["O", 0.3825, 0.6685, 0.6296], ["O", 0.9599, 0.8782, 0.769], ["O", 0.8499, 0.3603, 0.9165], ["O", 0.0386, 0.6688, 0.6647], ["O", 0.4793, 0.9353, 0.9579], ["O", 0.2195, 0.9775, 0.7832], ["O", 0.7243, 0.7276, 0.6714], ["O", 0.4986, 0.0774, 0.7536], ["O", 0.9577, 0.4918, 0.6264], ["O", 0.1695, 0.9138, 0.6854], ["Si", 0.0497, 0.5928, 0.8014], ["Si", 0.6451, 0.9667, 0.9486], ["P", 0.2851, 0.5704, 0.9339], ["Si", 0.974, 0.2781, 0.8444], ["P", 0.5506, 0.0043, 0.732], ["O", 0.6481, 0.9633, 0.915], ["O", 0.0041, 0.9661, 0.7174], ["O", 0.9409, 0.6977, 0.8781], ["O", 0.7756, 0.2246, 0.7726], ["P", 0.9233, 0.5894, 0.6427], ["O", 0.6401, 0.7275, 0.8213], ["Si", 0.4177, 0.1631, 0.7464], ["Si", 0.4331, 0.3241, 0.6978], ["O", 0.397, 0.1601, 0.9631], ["P", 0.1029, 0.4359, 0.7527], ["O", 0.7195, 0.5641, 0.9159], ["O", 0.896, 0.8909, 0.8457], ["O", 0.8881, 0.4618, 0.804], ["O", 0.6424, 0.3678, 0.958], ["Si", 0.3274, 0.847, 0.9399], ["Si", 0.63, 0.4283, 0.6451], ["P", 0.947, 0.08, 0.6413], ["O", 0.6014, 0.5239, 0.6235], ["O", 0.209, 0.5237, 0.7287], ["O", 0.3245, 0.5914, 0.9646], ["O", 0.9712, 0.2236, 0.935], ["O", 0.9355, 0.4139, 0.9668], ["O", 0.4036, 0.2539, 0.8268], ["O", 0.3207, 0.6043, 0.8558], ["O", 0.9072, 0.6908, 0.6235], ["Si", 0.7773, 0.583, 0.8842], ["O", 0.1824, 0.2036, 0.9175], ["Si", 0.5787, 0.7561, 0.7437], ["O", 0.8943, 0.1631, 0.6251], ["O", 0.3763, 0.1076, 0.8721], ["O", 0.1886, 0.8669, 0.6285], ["Si", 0.1416, 0.9479, 0.7165], ["O", 0.6204, 0.2993, 0.6272], ["Si", 0.3336, 0.5384, 0.7086], ["O", 0.9686, 0.1383, 0.8575], ["O", 0.5766, 0.4735, 0.8023], ["Si", 0.3126, 0.1897, 0.8562], ["Si", 0.7876, 0.2986, 0.8019], ["P", 0.2585, 0.5319, 0.8297], ["O", 0.6596, 0.8411, 0.9616], ["O", 0.3431, 0.7217, 0.9229], ["O", 0.1145, 0.6217, 0.8872], ["O", 0.2857, 0.1541, 0.626], ["O", 0.555, 0.5398, 0.962], ["O", 0.1493, 0.3598, 0.7707], ["Si", 0.8994, 0.9351, 0.7438], ["Si", 0.1823, 0.8222, 0.6603], ["O", 0.698, 0.6539, 0.8678], ["O", 0.4366, 0.2524, 0.7756], ["O", 0.1506, 0.0781, 0.8488], ["O", 0.2035, 0.6023, 0.8088], ["O", 0.5575, 0.8909, 0.7511], ["O", 0.7891, 0.5054, 0.6594], ["Si", 0.9668, 0.3676, 0.9375], ["O", 0.4975, 0.9507, 0.6259], ["O", 0.9481, 0.3635, 0.8681], ["O", 0.6266, 0.2756, 0.8085], ["O", 0.5559, 0.1688, 0.923], ["O", 0.4567, 0.33, 0.9231], ["O", 0.7416, 0.111, 0.9644], ["O", 0.8349, 0.9895, 0.6638], ["O", 0.5488, 0.3997, 0.6743], ["O", 0.193, 0.8528, 0.8636], ["Si", 0.3275, 0.3386, 0.9087], ["O", 0.1113, 0.8237, 0.7396], ["O", 0.2682, 0.0838, 0.7315], ["O", 0.8418, 0.2233, 0.8231], ["O", 0.2075, 0.7973, 0.9626], ["O", 0.3703, 0.5134, 0.812], ["O", 0.1318, 0.3765, 0.8321], ["O", 0.3046, 0.9297, 0.9147], ["O", 0.0197, 0.0357, 0.9606], ["P", 0.075, 0.6931, 0.8667], ["O", 0.6909, 0.8284, 0.6248], ["Si", 0.254, 0.2258, 0.6512], ["Si", 0.7242, 0.7922, 0.8508], ["P", 0.0035, 0.0459, 0.8373], ["O", 0.741, 0.8147, 0.7364], ["O", 0.0028, 0.0799, 0.8079], ["O", 0.9778, 0.9843, 0.6237], ["Si", 0.4454, 0.8268, 0.6476], ["O", 0.3376, 0.3231, 0.8748], ["O", 0.9687, 0.3289, 0.7341], ["O", 0.0374, 0.7237, 0.7881], ["O", 0.3365, 0.3945, 0.645], ["O", 0.5725, 0.8398, 0.6673], ["O", 0.314, 0.8007, 0.666], ["O", 0.5042, 0.2823, 0.723], ["O", 0.4648, 0.928, 0.8739], ["O", 0.4622, 0.9568, 0.7072], ["Si", 0.3355, 0.9502, 0.8815], ["O", 0.3689, 0.4144, 0.7113], ["Si", 0.6905, 0.5428, 0.9491], ["O", 0.279, 0.5439, 0.677], ["O", 0.835, 0.6421, 0.9642], ["O", 0.8919, 0.0723, 0.7524]]}, "structure_after_r2scan": {"lattice_angstrom": [[9.567, 5.524, 0.0], [-9.567, 5.524, 0.0], [0.0, 0.0, 47.676]], "sites_fractional": [["Ga", 0.9995, 0.5003, 0.5892], ["Ga", 0.1693, 0.8407, 0.5906], ["Ga", 0.0006, 0.0011, 0.5854], ["Ga", 0.1672, 0.3472, 0.588], ["Ga", 0.3385, 0.6678, 0.5878], ["Ga", 0.33, 0.17, 0.5894], ["Ga", 0.5151, 0.5026, 0.589], ["Ga", 0.6701, 0.8344, 0.5865], ["Ga", 0.4997, 0.9986, 0.5889], ["Ga", 0.6623, 0.3294, 0.5896], ["Ga", 0.8375, 0.6692, 0.5872], ["Ga", 0.838, 0.1671, 0.5872], ["N", 0.1699, 0.6704, 0.5772], ["N", 0.3354, 0.005, 0.5759], ["N", 0.165, 0.1756, 0.5753], ["N", 0.3451, 0.5044, 0.5758], ["N", 0.502, 0.8332, 0.5745], ["N", 0.4977, 0.3305, 0.5747], ["N", 0.6735, 0.6713, 0.5739], ["N", 0.8334, 0.0009, 0.5734], ["N", 0.6686, 0.1652, 0.5764], ["N", 0.8303, 0.4976, 0.5751], ["N", 0.0057, 0.8373, 0.5741], ["N", 0.9981, 0.337, 0.574], ["Ga", 0.1667, 0.6676, 0.535], ["Ga", 0.3334, 0.0008, 0.5348], ["Ga", 0.1672, 0.1686, 0.5342], ["Ga", 0.3358, 0.5006, 0.5343], ["Ga", 0.5003, 0.8335, 0.5338], ["Ga", 0.4995, 0.3327, 0.5343], ["Ga", 0.6676, 0.6669, 0.5336], ["Ga", 0.833, 0.0001, 0.5332], ["Ga", 0.6668, 0.1668, 0.5347], ["Ga", 0.8323, 0.499, 0.5344], ["Ga", 0.0011, 0.8334, 0.5337], ["Ga", 0.9996, 0.334, 0.5336], ["N", 0.0, 0.5, 0.5206], ["N", 0.1667, 0.8333, 0.5206], ["N", 0.0, 0.0, 0.5206], ["N", 0.1667, 0.3333, 0.5206], ["N", 0.3333, 0.6667, 0.5206], ["N", 0.3333, 0.1667, 0.5206], ["N", 0.5, 0.5, 0.5206], ["N", 0.6667, 0.8333, 0.5206], ["N", 0.5, 0.0, 0.5206], ["N", 0.6667, 0.3333, 0.5206], ["N", 0.8333, 0.6667, 0.5206], ["N", 0.8333, 0.1667, 0.5206], ["Ga", 0.0, 0.5, 0.4796], ["Ga", 0.1667, 0.8333, 0.4796], ["Ga", 0.0, 0.0, 0.4796], ["Ga", 0.1667, 0.3333, 0.4796], ["Ga", 0.3333, 0.6667, 0.4796], ["Ga", 0.3333, 0.1667, 0.4796], ["Ga", 0.5, 0.5, 0.4796], ["Ga", 0.6667, 0.8333, 0.4796], ["Ga", 0.5, 0.0, 0.4796], ["Ga", 0.6667, 0.3333, 0.4796], ["Ga", 0.8333, 0.6667, 0.4796], ["Ga", 0.8333, 0.1667, 0.4796], ["N", 0.1667, 0.6667, 0.4661], ["N", 0.3333, 1.0, 0.4661], ["N", 0.1667, 0.1667, 0.4661], ["N", 0.3333, 0.5, 0.4661], ["N", 0.5, 0.8333, 0.4661], ["N", 0.5, 0.3333, 0.4661], ["N", 0.6667, 0.6667, 0.4661], ["N", 0.8333, 1.0, 0.4661], ["N", 0.6667, 0.1667, 0.4661], ["N", 0.8333, 0.5, 0.4661], ["N", 0.0, 0.8333, 0.4661], ["N", 1.0, 0.3333, 0.4661], ["Ga", 0.1667, 0.6667, 0.4251], ["Ga", 0.3333, 1.0, 0.4251], ["Ga", 0.1667, 0.1667, 0.4251], ["Ga", 0.3333, 0.5, 0.4251], ["Ga", 0.5, 0.8333, 0.4251], ["Ga", 0.5, 0.3333, 0.4251], ["Ga", 0.6667, 0.6667, 0.4251], ["Ga", 0.8333, 1.0, 0.4251], ["Ga", 0.6667, 0.1667, 0.4251], ["Ga", 0.8333, 0.5, 0.4251], ["Ga", 0.0, 0.8333, 0.4251], ["Ga", 1.0, 0.3333, 0.4251], ["N", 0.0, 0.5, 0.4117], ["N", 0.1667, 0.8333, 0.4117], ["N", 0.0, 0.0, 0.4117], ["N", 0.1667, 0.3333, 0.4117], ["N", 0.3333, 0.6667, 0.4117], ["N", 0.3333, 0.1667, 0.4117], ["N", 0.5, 0.5, 0.4117], ["N", 0.6667, 0.8333, 0.4117], ["N", 0.5, 0.0, 0.4117], ["N", 0.6667, 0.3333, 0.4117], ["N", 0.8333, 0.6667, 0.4117], ["N", 0.8333, 0.1667, 0.4117], ["Ga", 0.0, 0.5, 0.3706], ["Ga", 0.1667, 0.8333, 0.3706], ["Ga", 0.0, 0.0, 0.3706], ["Ga", 0.1667, 0.3333, 0.3706], ["Ga", 0.3333, 0.6667, 0.3706], ["Ga", 0.3333, 0.1667, 0.3706], ["Ga", 0.5, 0.5, 0.3706], ["Ga", 0.6667, 0.8333, 0.3706], ["Ga", 0.5, 0.0, 0.3706], ["Ga", 0.6667, 0.3333, 0.3706], ["Ga", 0.8333, 0.6667, 0.3706], ["Ga", 0.8333, 0.1667, 0.3706], ["N", 0.1667, 0.6667, 0.3572], ["N", 0.3333, 1.0, 0.3572], ["N", 0.1667, 0.1667, 0.3572], ["N", 0.3333, 0.5, 0.3572], ["N", 0.5, 0.8333, 0.3572], ["N", 0.5, 0.3333, 0.3572], ["N", 0.6667, 0.6667, 0.3572], ["N", 0.8333, 1.0, 0.3572], ["N", 0.6667, 0.1667, 0.3572], ["N", 0.8333, 0.5, 0.3572], ["N", 0.0, 0.8333, 0.3572], ["N", 1.0, 0.3333, 0.3572], ["H", 0.3333, 1.0, 0.3358], ["H", 0.1667, 0.1667, 0.3358], ["H", 0.3333, 0.5, 0.3358], ["H", 0.5, 0.8333, 0.3358], ["H", 0.6667, 0.6667, 0.3358], ["H", 0.6667, 0.1667, 0.3358], ["H", 0.8333, 0.5, 0.3358], ["H", 0.0, 0.8333, 0.3358], ["H", 1.0, 0.3333, 0.3358], ["Ga", 0.9926, 0.4881, 0.0012], ["Ga", 0.1667, 0.8272, 0.9991], ["Ga", 0.0008, 0.0036, 0.9985], ["Ga", 0.1693, 0.3303, 0.0021], ["Ga", 0.3291, 0.6583, 0.0014], ["Ga", 0.3376, 0.1679, 0.0006], ["Ga", 0.5035, 0.5069, 0.9996], ["Ga", 0.6663, 0.8317, 0.999], ["Ga", 0.4961, 0.9956, 0.9998], ["Ga", 0.6673, 0.3384, 0.0003], ["Ga", 0.8348, 0.668, 0.0015], ["Ga", 0.8233, 0.1617, 0.9987], ["N", 0.161, 0.6577, 0.0132], ["N", 0.3319, 0.9966, 0.0128], ["N", 0.1703, 0.1624, 0.014], ["N", 0.3358, 0.4974, 0.0147], ["N", 0.4958, 0.8298, 0.013], ["N", 0.5013, 0.3376, 0.0132], ["N", 0.6693, 0.671, 0.0144], ["N", 0.8322, 0.9992, 0.0129], ["N", 0.6588, 0.1679, 0.0132], ["N", 0.8319, 0.4988, 0.0145], ["N", 0.0041, 0.8364, 0.0119], ["N", 0.9967, 0.3226, 0.014], ["Ga", 0.1657, 0.6653, 0.0544], ["Ga", 0.3333, 0.9995, 0.0541], ["Ga", 0.1669, 0.1655, 0.0545], ["Ga", 0.3342, 0.4995, 0.055], ["Ga", 0.5, 0.833, 0.0542], ["Ga", 0.5003, 0.3345, 0.0543], ["Ga", 0.6668, 0.6677, 0.0546], ["Ga", 0.8334, 1.0, 0.0537], ["Ga", 0.6658, 0.1672, 0.0543], ["Ga", 0.8328, 0.4996, 0.055], ["Ga", 0.001, 0.8346, 0.0537], ["Ga", 0.9992, 0.3311, 0.0545], ["N", 0.0, 0.5, 0.0679], ["N", 0.1667, 0.8333, 0.0679], ["N", 0.0, 0.0, 0.0679], ["N", 0.1667, 0.3333, 0.0679], ["N", 0.3333, 0.6667, 0.0679], ["N", 0.3333, 0.1667, 0.0679], ["N", 0.5, 0.5, 0.0679], ["N", 0.6667, 0.8333, 0.0679], ["N", 0.5, 0.0, 0.0679], ["N", 0.6667, 0.3333, 0.0679], ["N", 0.8333, 0.6667, 0.0679], ["N", 0.8333, 0.1667, 0.0679], ["Ga", 0.0, 0.5, 0.109], ["Ga", 0.1667, 0.8333, 0.109], ["Ga", 0.0, 0.0, 0.109], ["Ga", 0.1667, 0.3333, 0.109], ["Ga", 0.3333, 0.6667, 0.109], ["Ga", 0.3333, 0.1667, 0.109], ["Ga", 0.5, 0.5, 0.109], ["Ga", 0.6667, 0.8333, 0.109], ["Ga", 0.5, 0.0, 0.109], ["Ga", 0.6667, 0.3333, 0.109], ["Ga", 0.8333, 0.6667, 0.109], ["Ga", 0.8333, 0.1667, 0.109], ["N", 0.1667, 0.6667, 0.1224], ["N", 0.3333, 1.0, 0.1224], ["N", 0.1667, 0.1667, 0.1224], ["N", 0.3333, 0.5, 0.1224], ["N", 0.5, 0.8333, 0.1224], ["N", 0.5, 0.3333, 0.1224], ["N", 0.6667, 0.6667, 0.1224], ["N", 0.8333, 1.0, 0.1224], ["N", 0.6667, 0.1667, 0.1224], ["N", 0.8333, 0.5, 0.1224], ["N", 0.0, 0.8333, 0.1224], ["N", 1.0, 0.3333, 0.1224], ["Ga", 0.1667, 0.6667, 0.1634], ["Ga", 0.3333, 1.0, 0.1634], ["Ga", 0.1667, 0.1667, 0.1634], ["Ga", 0.3333, 0.5, 0.1634], ["Ga", 0.5, 0.8333, 0.1634], ["Ga", 0.5, 0.3333, 0.1634], ["Ga", 0.6667, 0.6667, 0.1634], ["Ga", 0.8333, 1.0, 0.1634], ["Ga", 0.6667, 0.1667, 0.1634], ["Ga", 0.8333, 0.5, 0.1634], ["Ga", 0.0, 0.8333, 0.1634], ["Ga", 1.0, 0.3333, 0.1634], ["N", 0.0, 0.5, 0.1769], ["N", 0.1667, 0.8333, 0.1769], ["N", 0.0, 0.0, 0.1769], ["N", 0.1667, 0.3333, 0.1769], ["N", 0.3333, 0.6667, 0.1769], ["N", 0.3333, 0.1667, 0.1769], ["N", 0.5, 0.5, 0.1769], ["N", 0.6667, 0.8333, 0.1769], ["N", 0.5, 0.0, 0.1769], ["N", 0.6667, 0.3333, 0.1769], ["N", 0.8333, 0.6667, 0.1769], ["N", 0.8333, 0.1667, 0.1769], ["Ga", 0.0, 0.5, 0.2179], ["Ga", 0.1667, 0.8333, 0.2179], ["Ga", 0.0, 0.0, 0.2179], ["Ga", 0.1667, 0.3333, 0.2179], ["Ga", 0.3333, 0.6667, 0.2179], ["Ga", 0.3333, 0.1667, 0.2179], ["Ga", 0.5, 0.5, 0.2179], ["Ga", 0.6667, 0.8333, 0.2179], ["Ga", 0.5, 0.0, 0.2179], ["Ga", 0.6667, 0.3333, 0.2179], ["Ga", 0.8333, 0.6667, 0.2179], ["Ga", 0.8333, 0.1667, 0.2179], ["N", 0.1667, 0.6667, 0.2313], ["N", 0.3333, 1.0, 0.2313], ["N", 0.1667, 0.1667, 0.2313], ["N", 0.3333, 0.5, 0.2313], ["N", 0.5, 0.8333, 0.2313], ["N", 0.5, 0.3333, 0.2313], ["N", 0.6667, 0.6667, 0.2313], ["N", 0.8333, 1.0, 0.2313], ["N", 0.6667, 0.1667, 0.2313], ["N", 0.8333, 0.5, 0.2313], ["N", 0.0, 0.8333, 0.2313], ["N", 1.0, 0.3333, 0.2313], ["H", 0.3333, 1.0, 0.2527], ["H", 0.1667, 0.1667, 0.2527], ["H", 0.3333, 0.5, 0.2527], ["H", 0.5, 0.8333, 0.2527], ["H", 0.6667, 0.6667, 0.2527], ["H", 0.6667, 0.1667, 0.2527], ["H", 0.8333, 0.5, 0.2527], ["H", 0.0, 0.8333, 0.2527], ["H", 1.0, 0.3333, 0.2527], ["O", 0.6682, 0.9046, 0.864], ["O", 0.1828, 0.3147, 0.9646], ["O", 0.0593, 0.5601, 0.7649], ["O", 0.0227, 0.6531, 0.8354], ["O", 0.2954, 0.2076, 0.682], ["O", 0.0812, 0.1868, 0.6565], ["O", 0.3259, 0.4946, 0.9165], ["P", 0.6985, 0.8363, 0.6568], ["Si", 0.6139, 0.9943, 0.8821], ["O", 0.6999, 0.1292, 0.7237], ["Si", 0.0751, 0.1871, 0.945], ["O", 0.1103, 0.4967, 0.9301], ["P", 0.4954, 0.2508, 0.9401], ["O", 0.7319, 0.4328, 0.8741], ["O", 0.4671, 0.6925, 0.717], ["O", 0.1574, 0.4415, 0.6208], ["P", 0.5021, 0.3251, 0.8028], ["O", 0.5355, 0.6717, 0.7695], ["O", 0.6937, 0.1624, 0.8767], ["Si", 0.79, 0.3277, 0.8842], ["Si", 0.5211, 0.6115, 0.8007], ["P", 0.0779, 0.8695, 0.7709], ["Si", 0.2772, 0.5125, 0.6442], ["Si", 0.8355, 0.2008, 0.7451], ["O", 0.3787, 0.6746, 0.6297], ["O", 0.9487, 0.8936, 0.7674], ["O", 0.8359, 0.3645, 0.9165], ["O", 0.0337, 0.6777, 0.6655], ["O", 0.4683, 0.9373, 0.9576], ["O", 0.2036, 0.9834, 0.784], ["O", 0.7155, 0.7312, 0.6717], ["O", 0.4926, 0.0911, 0.7536], ["O", 0.9605, 0.5023, 0.6271], ["O", 0.1683, 0.924, 0.6853], ["Si", 0.0386, 0.6071, 0.8003], ["Si", 0.633, 0.9662, 0.9481], ["P", 0.268, 0.5739, 0.934], ["Si", 0.9637, 0.2902, 0.8437], ["P", 0.5436, 0.0202, 0.7313], ["O", 0.6335, 0.9657, 0.9145], ["O", 0.9991, 0.9776, 0.7156], ["O", 0.9323, 0.7019, 0.8791], ["O", 0.7681, 0.2323, 0.772], ["P", 0.9204, 0.596, 0.6432], ["O", 0.6282, 0.7362, 0.8208], ["Si", 0.4096, 0.1748, 0.7464], ["Si", 0.4289, 0.336, 0.6978], ["O", 0.3853, 0.1666, 0.9625], ["P", 0.0909, 0.4522, 0.7517], ["O", 0.7075, 0.5737, 0.9155], ["O", 0.8865, 0.9028, 0.8446], ["O", 0.8816, 0.4702, 0.8026], ["O", 0.6307, 0.373, 0.9569], ["Si", 0.3163, 0.8526, 0.9395], ["Si", 0.6278, 0.4309, 0.6451], ["P", 0.9432, 0.0841, 0.6413], ["O", 0.5969, 0.5253, 0.6237], ["O", 0.2032, 0.5345, 0.7284], ["O", 0.3096, 0.593, 0.9645], ["O", 0.9593, 0.2267, 0.9338], ["O", 0.9163, 0.404, 0.9677], ["O", 0.3997, 0.269, 0.8272], ["O", 0.3183, 0.6163, 0.8539], ["O", 0.9003, 0.6945, 0.624], ["Si", 0.7668, 0.5905, 0.884], ["O", 0.1693, 0.2041, 0.9171], ["Si", 0.5728, 0.7723, 0.7423], ["O", 0.8884, 0.165, 0.6251], ["O", 0.3624, 0.1147, 0.8718], ["O", 0.1831, 0.8709, 0.6284], ["Si", 0.1357, 0.958, 0.7161], ["O", 0.622, 0.3038, 0.6272], ["Si", 0.3272, 0.5506, 0.7081], ["O", 0.9623, 0.1517, 0.8565], ["O", 0.565, 0.4849, 0.8009], ["Si", 0.3013, 0.1982, 0.8555], ["Si", 0.7781, 0.3078, 0.801], ["P", 0.249, 0.5458, 0.8281], ["O", 0.6482, 0.8408, 0.9611], ["O", 0.3285, 0.7248, 0.9228], ["O", 0.1104, 0.6277, 0.8846], ["O", 0.2859, 0.1632, 0.6266], ["O", 0.5461, 0.5459, 0.9622], ["O", 0.1264, 0.3701, 0.7706], ["Si", 0.8929, 0.951, 0.7415], ["Si", 0.1789, 0.8297, 0.6605], ["O", 0.6923, 0.6641, 0.8668], ["O", 0.4213, 0.2592, 0.7759], ["O", 0.1413, 0.0889, 0.8465], ["O", 0.1932, 0.6197, 0.8083], ["O", 0.5529, 0.9073, 0.75], ["O", 0.7862, 0.5089, 0.6598], ["Si", 0.9508, 0.3679, 0.9375], ["O", 0.4915, 0.9558, 0.6258], ["O", 0.9354, 0.3708, 0.8681], ["O", 0.6185, 0.2893, 0.8072], ["O", 0.5417, 0.1754, 0.922], ["O", 0.4431, 0.3379, 0.9229], ["O", 0.731, 0.1087, 0.9645], ["O", 0.8317, 0.9936, 0.664], ["O", 0.544, 0.4007, 0.674], ["O", 0.18, 0.8613, 0.8635], ["Si", 0.3117, 0.3419, 0.9082], ["O", 0.1007, 0.8342, 0.7395], ["O", 0.26, 0.0928, 0.7319], ["O", 0.8282, 0.2327, 0.8232], ["O", 0.1959, 0.8039, 0.9621], ["O", 0.3571, 0.5265, 0.809], ["O", 0.1198, 0.3921, 0.8309], ["O", 0.2943, 0.9356, 0.9144], ["O", 0.0082, 0.0389, 0.9606], ["P", 0.0647, 0.7007, 0.8658], ["O", 0.6869, 0.834, 0.6249], ["Si", 0.2504, 0.2336, 0.6515], ["Si", 0.7153, 0.8018, 0.8499], ["P", 0.9933, 0.0581, 0.8359], ["O", 0.7341, 0.8315, 0.7342], ["O", 0.9889, 0.092, 0.8066], ["O", 0.9757, 0.989, 0.624], ["Si", 0.4409, 0.833, 0.6476], ["O", 0.3224, 0.3296, 0.8743], ["O", 0.9568, 0.35, 0.7327], ["O", 0.0149, 0.7322, 0.7874], ["O", 0.3328, 0.4022, 0.6455], ["O", 0.5692, 0.8485, 0.6672], ["O", 0.3096, 0.8063, 0.6662], ["O", 0.4975, 0.2957, 0.7236], ["O", 0.4526, 0.9352, 0.8732], ["O", 0.4532, 0.9732, 0.7068], ["Si", 0.3237, 0.9578, 0.881], ["O", 0.3688, 0.431, 0.7106], ["Si", 0.6802, 0.5479, 0.9487], ["O", 0.2688, 0.5497, 0.6766], ["O", 0.8253, 0.6435, 0.9639], ["O", 0.889, 0.0912, 0.749]]}, "definitions": "The barrier for holes is the channel's valence edge less the insulator's, and that for electrons is the insulator's conduction edge less the channel's. By our own rule, the glass's valence edge passes over one filled level for every 20 anions, which in oxides usually puts it 0.2 to 0.7 eV under the highest, and with nitrogen can put it further. Its conduction edge passes over up to as many empty levels that are spread over fewer than ten atoms.", "run_times": ["r²SCAN and HSE06 on the channel's crystal (4 atoms): 11 s on 16 vCPUs (Intel Xeon).", "melt, quench and vibrations of the glass with PET-MAD, 6 runs (107 atoms): 1,689 to 2,292 s each on 4 vCPUs (AMD EPYC).", "r²SCAN relaxation of the glass in the DFT code, 6 runs (107 atoms): 137 to 376 s each on 16 vCPUs (AMD EPYC).", "levels of the glass in the DFT code, once with HSE06 and twice with dielectric-dependent PBE0, 6 runs (107 atoms): 205 to 397 s each on 16 vCPUs (AMD EPYC, Intel Xeon).", "melt and quench of the insulator on the channel with PET-MAD, 10 runs (303 atoms): 661 to 2,036 s each on 16 vCPUs (AMD EPYC, Intel Xeon).", "r²SCAN relaxation of the stack in the DFT code, 10 runs (393 atoms): 378 to 1,848 s each on 16 vCPUs (AMD EPYC, Intel Xeon)."]}